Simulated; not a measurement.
{"formula": "Sr2PtRuO6", "space_group": "C2/m", "property": "plasma frequency and Fermi velocity", "method": {"name": "r²SCAN", "program": "The DFT code and BoltzTraP2 26.3.1", "known_error": "In our tests on 28 metals, its plasma frequencies missed the measured ones by 13% in the median and were mostly too high, most of all in the magnets Fe and FeSn, at 1.7 and 2.6 times the measured."}, "notes": ["BoltzTraP2 interpolated the bands from 621 irreducible k-points. The sums over the Fermi surface are at 300 K, without spin–orbit coupling. The plasma frequency is Drude's, unscreened. All electrons are taken to have one mean free path λ, which isn't calculated. Correlations that make electrons heavier are left out.", "These are the figures of the magnetic order that is given, and can change much with that order.", "The remaining notes are on the crystal's structure and ground state.", "Without a U, r²SCAN can turn an insulating oxide or halide with moments into a metal.", "The magnetic orders were compared without spin–orbit coupling, which is strong on Ru, and can change which is lowest.", "r²SCAN can give a metal moments that are too large, or that the real one lacks, and can choose the wrong order."], "structure": {"cell": {"a": 9.693, "b": 5.537, "c": 5.686, "beta": 125.62}, "sites": [["Sr", "4i", 0.2511, 0, 0.7448], ["Pt", "2a", 0, 0, 0], ["Ru", "2d", 0, 0.5, 0.5], ["O", "4i", 0.2536, 0, 0.1728], ["O", "8j", 0.0467, 0.2505, 0.3035]], "relaxed_in": "r²SCAN", "starting_structure": "a calculated one from the Alexandria database"}, "values": {"plasma_frequency_eV": 1.6, "rms_fermi_velocity_1e5_m_per_s": 2.79, "resistivity_times_mean_free_path_1e-16_ohm_m2": 59.5, "lowest_plasma_frequency_eV": 0.91, "highest_plasma_frequency_eV": 1.94, "resistivity_times_mean_free_path_along_best_axis_1e-16_ohm_m2": 43.9, "resistivity_times_mean_free_path_along_worst_axis_1e-16_ohm_m2": 129}, "ground_state": {"method": "r²SCAN", "program": "dft", "energy_above_hull_meV_per_atom": 76, "magnetic_order": "antiferromagnetic"}, "notes_on_the_results": {"notes": ["The plasma frequency is 1.94 eV at 8° from c, 1.77 along b and 0.91 at 8° from the normal to the bc plane, with a root mean square of 1.60. On their own k-mesh, these sums have 0.16 states per eV and atom at the Fermi level.", "The resistivity times λ is 43.9 × 10⁻¹⁶ Ω m² at 14° from c, 50.4 along b and 129 at 14° from the normal to the bc plane, with a harmonic mean of 59.5."]}, "run_times": {"this_property": ["r²SCAN single point with band energies, 5 runs (20 atoms, 400 k-points, spin-polarised): from 53 s (bands at 82 k-points) to 98 s (bands at 242 k-points) on 16 vCPUs (Intel Xeon), summing to 7.0 min.", "BoltzTraP2, band interpolation and Boltzmann transport, 3 runs (20 atoms, 4 bands): from 2 s (82 irreducible k-points) to 3 s (621 irreducible k-points) on 4 vCPUs (Intel Xeon), summing to 7 s.", "Together these used 1.9 vCPU-hours."]}}